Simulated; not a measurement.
{"series": "dissociative adsorption, as the crystal changes (reaction: Ge₂H₆(g) → GeH₃* + GeH₃*; face: (001)-2×1; cover of the other sites: H; site: the two atoms of one dimer)", "what_changes": "the crystal", "about": "These values are gathered from the members' own records, and the series may have further members that aren't given here. A pair of members is compared in the methods that have both. The methods disagree on it if two put it in opposite orders, each by more than any stated margin, and it's otherwise too close to tell if one is within that margin. Signs are counted likewise. A percentage is null where the mean size is within the margin. Agreement between methods doesn't show that they're right.", "quantities": [{"quantity": "the barrier from the lowest earlier minimum on the surface to the saddle, in eV"}, {"quantity": "the largest rise on the whole way from the reactants to the products, any desorption included, in eV"}, {"quantity": "the saddle's energy from the gas, in eV"}, {"quantity": "the adsorption energy, in eV", "methods_and_checks": [{"for": ["Ge, at the two atoms of one dimer (bare Ge and bare Ge)", "Si₀.₂₅Ge₀.₇₅, at the two atoms of one dimer (bare Si and bare Si)", "Si₀.₇₅Ge₀.₂₅, at the two atoms of one dimer (bare Si and bare Si)"], "about": "Plane-wave PAW DFT on slabs in the DFT code, with no zero-point terms. A learned potential proposed the structures, r²SCAN+rVV10 converged them, and any other method is a single point on those. This sort of step missed our check against measurements. Against 3 measured activation energies of hydrides' and HCl's sticking on Si(001) and Ge(001), with zero-point terms added and the lowest of our mechanisms for each, r²SCAN+rVV10 was off by 0.33 eV on average (98% of their mean size), and too low in each. On the same structures the error was 0.26 eV (77%) in HSE06-D3(BJ), 0.21 eV (62%) in rev-vdW-DF2, 0.19 eV (57%) in RPBE. An apparent activation energy of sticking is only a rough measure of the saddle's energy from the gas. RPBE has no dispersion term, so can put a state that dispersion binds, as it does a large adsorbed molecule, far too high. The methods' agreement is therefore also counted without it. A value “on a cluster” is a hybrid's on the slab, corrected to the named method on a cluster that is cut from it, and so isn't independent of that hybrid's."}, {"for": ["Si, at the two atoms of one dimer (bare Si and bare Si)", "Si₀.₅Ge₀.₅, at the two atoms of one dimer (bare Si and bare Si)"], "about": "Plane-wave PAW DFT on slabs in the DFT code, with no zero-point terms. A learned potential proposed the structures, r²SCAN+rVV10 converged them, and any other method is a single point on those. This sort of step missed our check against measurements. Against 3 measured activation energies of hydrides' and HCl's sticking on Si(001) and Ge(001), with zero-point terms added and the lowest of our mechanisms for each, r²SCAN+rVV10 was off by 0.33 eV on average (98% of their mean size), and too low in each. On the same structures the error was 0.26 eV (77%) in HSE06-D3(BJ), 0.21 eV (62%) in rev-vdW-DF2, 0.19 eV (57%) in RPBE. An apparent activation energy of sticking is only a rough measure of the saddle's energy from the gas. RPBE has no dispersion term, so can put a state that dispersion binds, as it does a large adsorbed molecule, far too high. The methods' agreement is therefore also counted without it."}], "members": [{"member": "Ge, at the two atoms of one dimer (bare Ge and bare Ge)", "note": "Its own record lists a doubt.", "r²SCAN+rVV10": -0.54, "HSE06-D3(BJ)": -0.73, "rev-vdW-DF2": -0.49, "RPBE": 0.24, "ωB97M-V on a cluster": -0.67}, {"member": "Si, at the two atoms of one dimer (bare Si and bare Si)", "r²SCAN+rVV10": -0.52, "HSE06-D3(BJ)": -0.72, "rev-vdW-DF2": -0.52, "RPBE": 0.23}, {"member": "Si₀.₂₅Ge₀.₇₅, at the two atoms of one dimer (bare Si and bare Si)", "note": "Its own record lists a doubt.", "r²SCAN+rVV10": -0.53, "HSE06-D3(BJ)": -0.72, "rev-vdW-DF2": -0.5, "RPBE": 0.21, "ωB97M-V on a cluster": -0.65}, {"member": "Si₀.₅Ge₀.₅, at the two atoms of one dimer (bare Si and bare Si)", "note": "Its own record lists a doubt.", "r²SCAN+rVV10": -0.51, "HSE06-D3(BJ)": -0.7, "rev-vdW-DF2": -0.5, "RPBE": 0.24, "ωB97M-V": -0.63}, {"member": "Si₀.₇₅Ge₀.₂₅, at the two atoms of one dimer (bare Si and bare Si)", "note": "Its own record lists a doubt.", "r²SCAN+rVV10": -0.51, "HSE06-D3(BJ)": -0.71, "rev-vdW-DF2": -0.51, "RPBE": 0.23, "ωB97M-V on a cluster": -0.63}], "agreement": {"margin": 0.03, "all methods but RPBE and ωB97M-V on a cluster": {"on_each_member's_sign": {"agree": 5, "disagree": 0}, "on_each_pair's_order": {"agree": 0, "disagree": 0, "too_close_to_tell": 10}}, "all methods": {"on_each_member's_sign": {"agree": 0, "disagree": 5}, "on_each_pair's_order": {"agree": 0, "disagree": 0, "too_close_to_tell": 10}}, "HSE06-D3(BJ) against r²SCAN+rVV10": {"on_each_member's_sign": {"agree": 5, "disagree": 0}, "on_each_pair's_order": {"agree": 0, "disagree": 0, "too_close_to_tell": 10}, "mean_difference": -0.194, "mean_absolute_difference_as_percent_of_the_mean_size": 37.2, "mean_absolute_difference_in_changes_between_members_as_percent_of_their_mean_size": null}, "rev-vdW-DF2 against r²SCAN+rVV10": {"on_each_member's_sign": {"agree": 5, "disagree": 0}, "on_each_pair's_order": {"agree": 0, "disagree": 0, "too_close_to_tell": 10}, "mean_difference": 0.018, "mean_absolute_difference_as_percent_of_the_mean_size": 3.4, "mean_absolute_difference_in_changes_between_members_as_percent_of_their_mean_size": null}, "RPBE against r²SCAN+rVV10": {"on_each_member's_sign": {"agree": 0, "disagree": 5}, "on_each_pair's_order": {"agree": 0, "disagree": 0, "too_close_to_tell": 10}, "mean_difference": 0.752, "mean_absolute_difference_as_percent_of_the_mean_size": 144.1, "mean_absolute_difference_in_changes_between_members_as_percent_of_their_mean_size": null}, "ωB97M-V on a cluster against r²SCAN+rVV10": {"on_each_member's_sign": {"agree": 3, "disagree": 0}, "on_each_pair's_order": {"agree": 0, "disagree": 0, "too_close_to_tell": 3}, "mean_difference": -0.123, "mean_absolute_difference_as_percent_of_the_mean_size": 23.4, "mean_absolute_difference_in_changes_between_members_as_percent_of_their_mean_size": null}}}, {"quantity": "the reaction energy, in eV", "methods_and_checks": [{"for": ["Ge, at the two atoms of one dimer (bare Ge and bare Ge)", "Si₀.₂₅Ge₀.₇₅, at the two atoms of one dimer (bare Si and bare Si)", "Si₀.₇₅Ge₀.₂₅, at the two atoms of one dimer (bare Si and bare Si)"], "about": "Plane-wave PAW DFT on slabs in the DFT code, with no zero-point terms. A learned potential proposed the structures, r²SCAN+rVV10 converged them, and any other method is a single point on those. This sort of step missed our check against measurements. Against 3 measured activation energies of hydrides' and HCl's sticking on Si(001) and Ge(001), with zero-point terms added and the lowest of our mechanisms for each, r²SCAN+rVV10 was off by 0.33 eV on average (98% of their mean size), and too low in each. On the same structures the error was 0.26 eV (77%) in HSE06-D3(BJ), 0.21 eV (62%) in rev-vdW-DF2, 0.19 eV (57%) in RPBE. An apparent activation energy of sticking is only a rough measure of the saddle's energy from the gas. RPBE has no dispersion term, so can put a state that dispersion binds, as it does a large adsorbed molecule, far too high. The methods' agreement is therefore also counted without it. A value “on a cluster” is a hybrid's on the slab, corrected to the named method on a cluster that is cut from it, and so isn't independent of that hybrid's."}, {"for": ["Si, at the two atoms of one dimer (bare Si and bare Si)", "Si₀.₅Ge₀.₅, at the two atoms of one dimer (bare Si and bare Si)"], "about": "Plane-wave PAW DFT on slabs in the DFT code, with no zero-point terms. A learned potential proposed the structures, r²SCAN+rVV10 converged them, and any other method is a single point on those. This sort of step missed our check against measurements. Against 3 measured activation energies of hydrides' and HCl's sticking on Si(001) and Ge(001), with zero-point terms added and the lowest of our mechanisms for each, r²SCAN+rVV10 was off by 0.33 eV on average (98% of their mean size), and too low in each. On the same structures the error was 0.26 eV (77%) in HSE06-D3(BJ), 0.21 eV (62%) in rev-vdW-DF2, 0.19 eV (57%) in RPBE. An apparent activation energy of sticking is only a rough measure of the saddle's energy from the gas. RPBE has no dispersion term, so can put a state that dispersion binds, as it does a large adsorbed molecule, far too high. The methods' agreement is therefore also counted without it."}], "members": [{"member": "Ge, at the two atoms of one dimer (bare Ge and bare Ge)", "note": "Its own record lists a doubt.", "r²SCAN+rVV10": -2.13, "HSE06-D3(BJ)": -2.34, "rev-vdW-DF2": -1.76, "RPBE": -1.2}, {"member": "Si, at the two atoms of one dimer (bare Si and bare Si)", "r²SCAN+rVV10": -2.68, "HSE06-D3(BJ)": -2.89, "rev-vdW-DF2": -2.49, "RPBE": -1.87}, {"member": "Si₀.₂₅Ge₀.₇₅, at the two atoms of one dimer (bare Si and bare Si)", "note": "Its own record lists a doubt.", "r²SCAN+rVV10": -2.62, "HSE06-D3(BJ)": -2.83, "rev-vdW-DF2": -2.36, "RPBE": -1.81}, {"member": "Si₀.₅Ge₀.₅, at the two atoms of one dimer (bare Si and bare Si)", "note": "Its own record lists a doubt.", "r²SCAN+rVV10": -2.63, "HSE06-D3(BJ)": -2.83, "rev-vdW-DF2": -2.38, "RPBE": -1.8, "ωB97M-V": -2.77}, {"member": "Si₀.₇₅Ge₀.₂₅, at the two atoms of one dimer (bare Si and bare Si)", "note": "Its own record lists a doubt.", "r²SCAN+rVV10": -2.67, "HSE06-D3(BJ)": -2.87, "rev-vdW-DF2": -2.45, "RPBE": -1.86}], "agreement": {"margin": 0.03, "all methods but RPBE": {"on_each_member's_sign": {"agree": 5, "disagree": 0}, "on_each_pair's_order": {"agree": 8, "disagree": 0, "too_close_to_tell": 2}}, "all methods": {"on_each_member's_sign": {"agree": 5, "disagree": 0}, "on_each_pair's_order": {"agree": 8, "disagree": 0, "too_close_to_tell": 2}}, "HSE06-D3(BJ) against r²SCAN+rVV10": {"on_each_member's_sign": {"agree": 5, "disagree": 0}, "on_each_pair's_order": {"agree": 8, "disagree": 0, "too_close_to_tell": 2}, "mean_difference": -0.206, "mean_absolute_difference_as_percent_of_the_mean_size": 8.1, "mean_absolute_difference_in_changes_between_members_as_percent_of_their_mean_size": 2.6}, "rev-vdW-DF2 against r²SCAN+rVV10": {"on_each_member's_sign": {"agree": 5, "disagree": 0}, "on_each_pair's_order": {"agree": 8, "disagree": 0, "too_close_to_tell": 2}, "mean_difference": 0.258, "mean_absolute_difference_as_percent_of_the_mean_size": 10.1, "mean_absolute_difference_in_changes_between_members_as_percent_of_their_mean_size": 34.8}, "RPBE against r²SCAN+rVV10": {"on_each_member's_sign": {"agree": 5, "disagree": 0}, "on_each_pair's_order": {"agree": 8, "disagree": 0, "too_close_to_tell": 2}, "mean_difference": 0.838, "mean_absolute_difference_as_percent_of_the_mean_size": 32.9, "mean_absolute_difference_in_changes_between_members_as_percent_of_their_mean_size": 22.6}}}]}